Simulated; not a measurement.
{"formula": "Cu2O", "space_group": "Pn-3m", "property": "a dopant's or impurity's charge states, levels and formation energy", "of": {"defect": "Sc on Cu's site"}, "series": ["Guests on Cu's site in Cu2O (Pn-3m)", "Sc on Cu's site in different crystals"], "results": {"r²SCAN": {"method": {"name": "r²SCAN supercell at one k-point, searched from several starting structures in PBEsol, corrected for its size, and set against HSE06's band edges, with the energies of the states that are stable or nearly so from a larger supercell of 120 atoms", "program": "VASP 6.6.1 for the supercells and the alignment of the band edges, and our DFT code for the host's permittivities, gap in HSE06 and competing phases, with our own scripts for the search, the relaxations and the size correction", "known_error": "As it's run here, against 16 measured levels of s and p elements on a site (12 in Si or Ge), this method was 0.09 eV off on average, or 7% of the gap (34% at worst), where guessing mid-gap is 31% off. That passed our mark. It gave no value for 2 more. The tests of the method as it's run here weren't blind: the calculation, and our rules for which values count, were refined after results on those cases had been seen, though nothing was fitted to them. Formation energies were checked only for 8 interstitial 3d metals in Si, and were 0.43 eV (16%) from measured ones on average, and mostly too low.", "formation_energies": "They are VASP's, all raised by 0.09 eV, which is our DFT code's difference from it on single points at a charge of +2, each with its own elements. That is because VASP's PAW files here are lighter."}, "values": {"host_band_gap_in_HSE06_eV": 2.03, "stable_charges": [2, 1, 0], "further_charges_may_be_stable": true, "transition_levels": [{"charges": "+2/+1", "above_valence_band_eV": 1.51, "below_conduction_band_eV": 0.52}, {"charges": "+1/0", "above_valence_band_eV": 1.82, "below_conduction_band_eV": 0.21, "kind": "probably a shallow donor"}], "formation_energy_with_fermi_level_at_valence_band_top_eV": {"+2": 2.09, "+1": 3.6, "0": 5.42}, "formation_energy_with_fermi_level_in_mid_gap_eV": 4.12, "growth_for_these_energies": {"favours_the_defect": "most", "chemical_potentials_from_elements_at_0_K_eV": {"Sc": -7.3, "Cu": 0.0}, "in_equilibrium_with": ["the phases into which the crystal would decompose, in its place", "elemental Cu", "solid CuO from the Materials Project", "solid Sc₂O₃ from the Materials Project"]}, "unpaired_electrons": {"+2": 0, "+1": 1, "0": 0}}, "bader_charges": {"method": "Bader's partition of r²SCAN's density in our DFT code, on VASP's structures and spins, in units of e. They are usually much smaller than formal charges.", "by_the_cell's_charge": {"+2": {"guest": 1.96, "atom_that_it_replaces": 0.57, "nearest_neighbours": [{"element": "O", "count": 4, "mean_charge": -1.21, "in_the_perfect_crystal": -1.15}]}, "+1": {"guest": 1.95, "atom_that_it_replaces": 0.57, "nearest_neighbours": [{"element": "O", "count": 4, "mean_charge": -1.21, "in_the_perfect_crystal": -1.15}]}, "0": {"guest": 1.94, "atom_that_it_replaces": 0.57, "nearest_neighbours": [{"element": "O", "count": 4, "mean_charge": -1.22, "in_the_perfect_crystal": -1.15}]}}}, "second_code": {"method": "Our DFT code repeated the stable states in r²SCAN as single points on VASP's structures and spins, with its own PAW files and its own energies of the elements. It then searched each for a lower electronic state, with the spin free and the atoms held. The structures, the band edges, any change in a larger supercell and any hydrogen-like estimate are taken from the first calculation, so those aren't checked.", "levels_above_valence_band": {"(+2/+1)": {"VASP_eV": 1.51, "dft_eV": 1.55, "difference_as_percent_of_the_gap": 2.0}, "(+1/0)": {"VASP_eV": 1.82, "dft_eV": 1.83, "difference_as_percent_of_the_gap": 0.6}}, "formation_energy_from_the_elements_in_mid_gap": {"VASP_eV": -3.26, "dft_eV": -3.18, "difference_as_percent": 2.6}, "search_by_charge": {"+2": "It found no state more than 0.05 eV lower.", "+1": "It found no state more than 0.05 eV lower.", "0": "It found no state more than 0.05 eV lower."}}}, "HSE06": {"method": {"name": "HSE06 supercell at one k-point, with the atoms relaxed from where r²SCAN left them after a search in PBEsol, and corrected for its size, with r²SCAN's changes of energy in a larger supercell of 120 atoms", "program": "Our DFT code, after the semilocal runs in VASP 6.6.1, with our own scripts for the search, the relaxations and the size correction", "known_error": "As it's run here, against 18 measured levels of s and p elements on a site (13 in Si or Ge), this method was 0.08 eV off on average, or 9% of the gap (36% at worst), and mostly too high, where guessing mid-gap is 32% off. That passed our mark. The tests of the method as it's run here weren't blind: the calculation, and our rules for which values count, were refined after results on those cases had been seen, though nothing was fitted to them."}, "values": {"host_band_gap_eV": 2.03, "stable_charges": [2, 1, 0], "further_charges_may_be_stable": true, "transition_levels": [{"charges": "+2/+1", "above_valence_band_eV": 1.19, "below_conduction_band_eV": 0.85, "doubt": "One of its states may have a widely spread carrier, so it is less sure"}, {"charges": "+1/0", "above_valence_band_eV": 1.52, "below_conduction_band_eV": 0.51, "doubt": "One of its states may have a widely spread carrier, so it is less sure"}]}, "second_code": {"method": "For a random sample, VASP repeated this study in HSE06 with its own PAW files, from the same structures of r²SCAN's, which it relaxed. It shares the host's gap, the step from the supercell's k-point to the valence-band top, the permittivity and r²SCAN's changes in a larger supercell. It tried only the spins that r²SCAN had, and made no search for a lower state.", "levels_above_valence_band": {"(+2/+1)": {"dft_eV": 1.19, "VASP_eV": 1.17, "difference_as_percent_of_the_gap": -1.0}, "(+1/0)": {"dft_eV": 1.52, "VASP_eV": 1.52, "difference_as_percent_of_the_gap": 0.1}}, "formation_energy_from_the_elements_in_mid_gap": {"dft_eV": -2.54, "VASP_eV": -2.6, "difference_as_percent": -2.6}}}, "DD-RSH-CAM": {"method": {"name": "DD-RSH-CAM supercell at one k-point, with the atoms relaxed from where r²SCAN left them after a search in PBEsol, and corrected for its size, with r²SCAN's changes of energy in a larger supercell of 120 atoms", "program": "Our DFT code, after the semilocal runs in VASP 6.6.1, with our own scripts for the search, the relaxations and the size correction", "known_error": "As it's run here, against 16 measured levels of s and p elements on a site (13 in Si or Ge), this method was 0.10 eV off on average, or 10% of the gap (42% at worst), and mostly too high, where guessing mid-gap is 31% off. That passed our mark. It gave no value for 2 more. The tests of the method as it's run here weren't blind: the calculation, and our rules for which values count, were refined after results on those cases had been seen, though nothing was fitted to them."}, "values": {"host_band_gap_eV": 2.34, "stable_charges": null, "transition_levels": [{"charges": "+2/+1", "above_valence_band_eV": null, "below_conduction_band_eV": null}, {"charges": "+1/0", "above_valence_band_eV": null, "below_conduction_band_eV": null}]}, "second_code": {"method": "For a random sample, VASP repeated this study in DD-RSH-CAM with its own PAW files, from the same structures of r²SCAN's, which it relaxed. It shares the host's gap, the step from the supercell's k-point to the valence-band top, the permittivity and r²SCAN's changes in a larger supercell. It tried only the spins that r²SCAN had, and made no search for a lower state."}}}, "agreement": "The functionals r²SCAN and HSE06 agree that this defect can turn positive (a donor level), and that it is stable at a charge of +2, +1 and 0. A level counts here however deep it is, and needn't dope the crystal. Further charges may be stable in each. The defect has no settled list of charges in DD-RSH-CAM. Of the levels that can be compared, (+2/+1) differs most: r²SCAN and HSE06 put it 74% and 59% of the way up their gaps, and differ by 15% of the gap. Levels that aren't settled in DD-RSH-CAM are left out of this comparison, and may differ more. These results aren't independent: the hybrids start from r²SCAN's structures and spins, or from each other's, and try no other charge, and r²SCAN takes HSE06's band edges.", "formation_energy_from_the_elements_in_mid_gap": {"about": "The guest comes from its element at 0 K, and any atom that it replaces returns to its own, so no compound limits their chemical potentials. The Fermi level is in the middle of HSE06's gap, and each method has its own lowest charge there. The elements have r²SCAN's structures and magnetic orders in each method, but for weak moments and moves worth under 0.05 eV, and any change that r²SCAN found in a larger supercell is added in each. Unless it's noted otherwise, the r²SCAN and rev-vdW-DF2 values are VASP's, shifted by our DFT code's difference from it on single points in r²SCAN. The HSE06 value comes from the same code and supercells as its levels, with no dispersion forces. The rev-vdW-DF2 value comes from single points in VASP on r²SCAN's structures and spins, at each charge within 0.5 eV of the lowest in r²SCAN. HSE06's and rev-vdW-DF2's formation energies haven't been checked against measurements. HSE06's value rests on elemental Sc, and a hybrid is poorly suited to a metal with partly filled d bands.", "r²SCAN": {"program": "VASP, shifted towards our DFT code", "charge": 2, "energy_eV": -3.18}, "HSE06": {"program": "our DFT code", "charge": 2, "energy_eV": -2.54, "by_charge_with_fermi_level_at_valence_band_top_eV": {"+2": -4.57, "+1": -3.38, "0": -1.86}}, "rev-vdW-DF2": {"program": "VASP, shifted towards our DFT code", "charge": 2, "energy_eV": -3.05}, "agreement": {"on_the_sign": "they agree", "spread_eV": 0.64, "spread_as_percent_of_the_mean_size": 22}}, "explaining_quantities": {"about": "These are for the first supercell, and the charges that came out stable, except those whose energy is only an estimate. Each functional relaxes from the last one's structure, and stops once it's predicted to gain under 8 meV more (16 in r²SCAN, after its first step), so distances may be a few hundredths of an Å off its own minimum, or still the last one's. One k-point can split bonds that should be equal, by as much as 6% for a soft centre in a narrow gap, and so a splitting of that size doesn't show a real distortion. A guest's move off its site may be false too. Orbitals are Kohn–Sham ones at the supercell's one k-point, which misses the band edges, and count from that functional's own valence-band top with no correction for the cell's charge, so they aren't transition levels. The nearest atoms needn't all be bonded.", "host_band_edges_on_r²SCAN's_structure_with_the_mean_potentials_aligned": {"r²SCAN": {"valence_band_top_eV": 0.0, "conduction_band_bottom_eV": 0.79}, "HSE06": {"valence_band_top_eV": -0.82, "conduction_band_bottom_eV": 1.21}}, "host_static_permittivity_in_r²SCAN_principal_values": [9.2, 9.2, 9.2], "r²SCAN": {"moments_and_shares": "within VASP's atomic spheres", "nearest_atoms_of_the_replaced_atom_Å": {"O": [1.84, 1.84]}, "by_charge": {"+2": {"nearest_atoms_Å": {"O": [2.01, 2.01, 2.13, 2.14]}, "guest_off_its_site_Å": 1.23, "largest_move_of_a_host_atom_Å": 1.01, "the_cell's_moment_μB": 0, "highest_filled_orbital": {"eV": -0.21, "percent_on_the_guest": 0}, "lowest_empty_orbital": {"eV": 0.8, "percent_on_the_guest": 3}}, "+1": {"nearest_atoms_Å": {"O": [2.01, 2.02, 2.12, 2.13]}, "guest_off_its_site_Å": 1.21, "largest_move_of_a_host_atom_Å": 1.03, "the_cell's_moment_μB": 1, "moment_on_the_guest_μB": 0.02, "highest_filled_orbital": {"eV": 0.65, "percent_on_the_guest": 3}, "lowest_empty_orbital": {"eV": 0.8, "percent_on_the_guest": 2}}, "0": {"nearest_atoms_Å": {"O": [2.01, 2.02, 2.11, 2.11]}, "guest_off_its_site_Å": 1.21, "largest_move_of_a_host_atom_Å": 1.04, "the_cell's_moment_μB": 0, "highest_filled_orbital": {"eV": 0.7, "percent_on_the_guest": 2}, "lowest_empty_orbital": {"eV": 1.26, "percent_on_the_guest": 3}}}}, "HSE06": {"moments_and_shares": "Hirshfeld's and Voronoi's, in our DFT code", "nearest_atoms_of_the_replaced_atom_Å": {"O": [1.84, 1.84]}, "by_charge": {"+2": {"nearest_atoms_Å": {"O": [1.98, 1.99, 2.12, 2.12]}, "guest_off_its_site_Å": 1.24, "largest_move_of_a_host_atom_Å": 0.99, "the_cell's_moment_μB": 0, "highest_filled_orbital": {"eV": -0.18, "percent_on_the_guest": 0}, "lowest_empty_orbital": {"eV": 1.95, "percent_on_the_guest": 3}}, "+1": {"nearest_atoms_Å": {"O": [2.0, 2.01, 2.1, 2.1]}, "guest_off_its_site_Å": 1.21, "largest_move_of_a_host_atom_Å": 0.98, "the_cell's_moment_μB": 1, "moment_on_the_guest_μB": 0.03, "highest_filled_orbital": {"eV": 1.2, "percent_on_the_guest": 3}, "lowest_empty_orbital": {"eV": 1.99, "percent_on_the_guest": 4}}, "0": {"nearest_atoms_Å": {"O": [2.0, 2.01, 2.09, 2.09]}, "guest_off_its_site_Å": 1.18, "largest_move_of_a_host_atom_Å": 0.95, "the_cell's_moment_μB": 0, "highest_filled_orbital": {"eV": 1.36, "percent_on_the_guest": 3}, "lowest_empty_orbital": {"eV": 2.36, "percent_on_the_guest": 2}}}}, "DD-RSH-CAM": {"moments_and_shares": "Hirshfeld's and Voronoi's, in our DFT code", "nearest_atoms_of_the_replaced_atom_Å": {"O": [1.84, 1.84]}, "by_charge": {"+2": {"is_settled": false, "nearest_atoms_Å": {"O": [1.98, 1.98, 2.1, 2.1]}, "guest_off_its_site_Å": 1.27, "largest_move_of_a_host_atom_Å": 1.0, "the_cell's_moment_μB": 0, "highest_filled_orbital": {"eV": -0.11, "percent_on_the_guest": 0}, "lowest_empty_orbital": {"eV": 2.35, "percent_on_the_guest": 3}}, "+1": {"is_settled": false, "nearest_atoms_Å": {"O": [1.98, 2.0, 2.06, 2.08]}, "guest_off_its_site_Å": 1.17, "largest_move_of_a_host_atom_Å": 0.93, "the_cell's_moment_μB": 1, "moment_on_the_guest_μB": 0.01, "highest_filled_orbital": {"eV": 1.45, "percent_on_the_guest": 2}, "lowest_empty_orbital": {"eV": 2.97, "percent_on_the_guest": 4}}, "0": {"is_settled": false, "nearest_atoms_Å": {"O": [1.99, 1.99, 2.06, 2.06]}, "guest_off_its_site_Å": 1.21, "largest_move_of_a_host_atom_Å": 0.97, "the_cell's_moment_μB": 0, "highest_filled_orbital": {"eV": 1.55, "percent_on_the_guest": 3}, "lowest_empty_orbital": {"eV": 2.78, "percent_on_the_guest": 2}}}}}, "structure": {"host": {"relaxed_in": "r²SCAN", "relaxed_by": "our DFT code", "origin_choice": 2, "cell": {"a": 4.247}, "sites": [["Cu", "4b", 0, 0, 0], ["O", "2a", 0.25, 0.25, 0.25]], "starting_structure": "a measured one from the Crystallography Open Database"}, "defect_in_r²SCAN": {"supercell_vectors_Å": [[0.0, -4.247, -8.493], [-8.493, 0.0, 4.247], [-4.247, 8.493, 0.0]], "the_16_nearest_atoms_from_the_guest_by_charge_Å": {"+2": [["O", 0.95, 1.75, 0.25], ["O", -0.97, -0.18, -1.75], ["O", 0.95, -1.91, 0.16], ["O", -0.95, -0.14, 1.91], ["Cu", 0.0, -1.95, 1.97], ["Cu", 2.27, 0.99, 1.36], ["Cu", -2.27, -1.33, -1.03], ["Cu", -2.34, 0.97, 1.27], ["Cu", 2.38, -1.27, -0.91], ["Cu", -0.03, -1.24, -2.96], ["Cu", -0.07, 3.0, 1.18], ["Cu", -0.01, -3.23, -0.82], ["Cu", -0.02, 0.82, 3.24], ["Cu", 1.98, 2.9, -0.77], ["Cu", -2.03, 0.84, -2.87], ["Cu", 2.12, 0.89, -3.07]], "+1": [["O", -0.21, -1.02, -1.73], ["O", 1.72, 1.06, 0.1], ["O", -0.18, -1.0, 1.86], ["O", -1.88, 0.98, 0.15], ["Cu", -2.0, -0.04, 1.98], ["Cu", -1.27, 2.33, -0.99], ["Cu", -1.4, -2.29, -1.0], ["Cu", 1.05, 2.29, 1.36], ["Cu", 0.88, -2.45, 1.31], ["Cu", 2.86, 0.03, 1.19], ["Cu", -1.22, -0.01, -2.94], ["Cu", 0.71, 0.03, 3.18], ["Cu", -3.25, 0.01, -0.72], ["Cu", 0.74, -2.11, -2.9], ["Cu", 2.88, 2.07, -0.96], ["Cu", 2.88, -2.28, -0.8]], "0": [["O", -0.21, -1.0, -1.74], ["O", 1.71, 1.07, 0.08], ["O", -0.18, -1.0, 1.84], ["O", -1.85, 1.01, 0.12], ["Cu", -2.03, -0.03, 1.96], ["Cu", -1.24, 2.34, -1.04], ["Cu", -1.42, -2.28, -1.02], ["Cu", 1.08, 2.32, 1.35], ["Cu", 0.9, -2.44, 1.31], ["Cu", 2.83, 0.01, 1.17], ["Cu", -1.21, 0.04, -2.93], ["Cu", 0.68, 0.05, 3.16], ["Cu", -3.24, 0.01, -0.71], ["Cu", 0.75, -2.1, -2.88], ["Cu", 2.87, 2.09, -0.96], ["Cu", 2.83, -2.29, -0.79]]}}}, "notes": {"on all the methods": ["Charges from +2 to 0 were calculated, in a supercell of 54 atoms whose images lie 9.5 Å apart. There, at one mean-value k-point, away from Γ, VASP relaxed 48 defect structures with PBEsol, and then, with r²SCAN, the best at each charge that the defect held. A relaxation stops, often at its first step in the second functional, once it is predicted to gain under 4 meV more in the first or 8 meV in the second (16 after its first step), and that gain is counted. One that runs out of steps may have up to 50 meV left. The size correction (after Kumagai and Oba) uses a static permittivity of 9.2. Of the structures in PBEsol, 36 began from random distortions, at charges of +2, +1 and 0, and one of these came to no usable end. Where PBEsol left other forms near the best there, the lowest few were relaxed in r²SCAN too. That stage found no clearly lower state that is counted.", "Only the nearest neighbours are listed, so longer bonds may be left out.", "Every value leaves out spin–orbit coupling, which in r²SCAN narrows the host's gap by 0.09 eV (11%).", "The host was relaxed with its symmetry kept. On a coarser k-mesh that both codes took, VASP's gap with the supercell's PAW files differs from our DFT code's in HSE06 by +0.007 eV (+0.4%), and in DD-RSH-CAM by +0.018 eV (+0.8%).", "DD-RSH-CAM's share of exact exchange comes from the electronic permittivity in r²SCAN, and wasn't made self-consistent. Fitted to the screening in the random-phase approximation on r²SCAN's bands, its inverse range is 1.37 Å⁻¹.", "The search can still miss a lower structure. In 91 settled defects of a random sample, twelve further random starting structures at each charge that they held lowered the least energy at some Fermi level by over 0.1 eV in 11, in r²SCAN's first supercell. The median of those falls was 0.4 eV (17% of the gap), and the largest 1.9 eV. Counting unstable charges too, 27 of 424 states fell by over 0.1 eV. This record's values include no such further random structures.", "To scale any error here, 0.1 eV is 4.9% of this crystal's gap in HSE06. The tests and other runs of ours that the methods' notes cite mostly used earlier builds of the programs."], "on r²SCAN": ["Aligned by the mean electrostatic potential, HSE06's valence-band top lies 0.82 eV below r²SCAN's, and its conduction-band bottom 0.42 eV above r²SCAN's, whose gap is 0.79 eV with the supercell's settings. Unless it is said below, a deep level stays put while those edges move, so its depth changes by that edge's shift.", "With r²SCAN, VASP also relaxed the states that are stable or nearly so in a larger supercell, of 120 atoms whose images lie 12.7 Å apart, and corrected them likewise. That changed their energies by +0.06 eV at +2, −0.03 eV at +1 and −0.04 eV at 0. The results include those changes, while the structures and the relaxation that follows a capture are the first cell's. Any other charge takes the change of the nearest one that was repeated. Counting from the valence-band top, the first cell alone gave (+2/+1) at 1.59 eV; (+1/0) at 1.84 eV.", "At a charge of +1 and 0 the electron has a wide orbital made of the band's own states, so that electron's energy is counted from the conduction-band bottom, and moves with it from r²SCAN to HSE06.", "At a charge of +2, it has 4 O at 2.01 to 2.14 Å, where Cu had 2 O at 1.84 Å, and lies 1.2 Å off the site, and one Cu atom has moved 1.0 Å away from the defect's site. At a charge of +1, with one unpaired electron and 40% of the atoms' spin on six Cu, it has 4 O at 2.01 to 2.13 Å, where Cu had 2 O at 1.84 Å, and lies 1.2 Å off the site, and one Cu atom has moved 1.0 Å away from the defect's site. At a charge of 0, it has 4 O at 2.01 to 2.11 Å, where Cu had 2 O at 1.84 Å, and lies 1.2 Å off the site, and one Cu atom has moved 1.0 Å away from the defect's site.", "These energies put the crystal 34 meV per atom above its competing phases of other formulas, so it is taken as level with them, which narrows the chemical potentials' range or fixes them.", "The following capture's numbers are only for information, and aren't settled, since a carrier has a wide orbital, which so small a cell confines. At a charge of +1 the defect can capture a hole from the valence-band top, which frees 1.51 eV. The atoms then move, by 2.9 amu^½ Å in mass-weighted distance, and give 0.11 eV to phonons, so the emission peaks at 1.40 eV. Of that relaxation, 0.07 eV is the correction for the cell's size, mostly for the ions' polarisation beyond it. The motion and its forces are only those within the cell. They relax too little within the cell for the phonons' energy to be told from noise, but by a classical estimate the band is 0.17 eV wide at half its height at 300 K. As it came, that energy is 42 meV, for a Huang–Rhys factor of 2.5, which is only for information. The two states' parabolas cross 4.7 eV up, which is the classical barrier to capture without light. Any error in HSE06's gap passes into these energies. The two charges' structures weren't found in matching places and orientations, and copies that are alike in the crystal can differ in energy in this supercell at its one k-point. So the final state was relaxed again from its copy nearest the initial structure, and ended 0.07 eV higher. The forces lead towards that copy, so the relaxation and distance above are to it.", "Where Sc has a partly filled d or f shell, its levels are less sure, since r²SCAN misplaces such a shell. No run was made at a negative charge, since the search stops where PBEsol shows no level of the defect's own for more electrons, so such a state isn't ruled out.", "O₂ is taken as no richer than at 1000 K and 1 bar, and all else is at 0 K.", "The level (+1/0) is probably shallow, since nearly all of its depth is the correction for the cell's size.", "The chemical potentials rest on energies at 0 K in r²SCAN, by our DFT code, of the elements, the host and any competing phases, each relaxed within its symmetry and searched for lower magnetic states in small cells. Those phases were picked from lists of known and predicted crystals by earlier calculations and learned potentials' estimates, so one may have been missed. Unmeasured cells that seem to be only the host with a little of the guest weren't counted."], "on HSE06": ["Our DFT code then relaxed the perfect cell and three of the defect's structures in HSE06, on the same lattice. The perfect cell's atoms moved by up to 0.01 Å, which gained 0.01 eV, and the defect's structures were given the same moves beforehand. The valence-band top is the perfect cell's highest level, moved by HSE06's step from its k-point to the true top, and the gap of 2.0 eV is HSE06's by our DFT code.", "A carrier that is widely spread in r²SCAN isn't shown to be localised in the hybrid. Such an electron's level is less sure, and for interstitial 3d metals in Si has come out too shallow.", "At each structure's end our DFT code searched for a lower electronic state, with the net spin free. The atoms were held in that search, so it can miss a state that is lower only once they have moved. For the states that count it found none more than 0.03 eV lower.", "With r²SCAN, VASP also relaxed the states that are stable or nearly so in a larger supercell, of 120 atoms whose images lie 12.7 Å apart, and corrected them likewise. That changed their energies by +0.06 eV at +2, −0.03 eV at +1 and −0.04 eV at 0. HSE06 wasn't run in that cell, and its energies at those charges are given the same changes. Any other charge takes the change of the nearest one that was repeated.", "As the Fermi level rises through the gap, the defect's charge goes from +2 to +1, then 0. (+2/+1) lies 1.19 eV above the valence-band top and 0.85 eV below the conduction-band bottom. (+1/0) lies 1.52 eV above the valence-band top and 0.51 eV below the conduction-band bottom. No negative state was found to be stable in the gap.", "Counting from the valence-band top, the study from r²SCAN's energies, in the same gap, has (+2/+1) at 1.51 eV; (+1/0) at 1.82 eV.", "At a charge of +2, it has 4 O at 1.98 to 2.12 Å, where Cu had 2 O at 1.84 Å, and lies 1.2 Å off the site, and one Cu atom has moved 1.0 Å away from the defect's site. At a charge of +1, with one unpaired electron and 35% of the atoms' spin on three Cu, it has 4 O at 2.00 to 2.10 Å, where Cu had 2 O at 1.84 Å, and lies 1.2 Å off the site, and one Cu atom has moved 1.0 Å away from the defect's site. At a charge of 0, it has 4 O at 2.00 to 2.09 Å, where Cu had 2 O at 1.84 Å, and lies 1.2 Å off the site, and one Cu atom has moved 1.0 Å away from the defect's site.", "The defect's own relaxation in HSE06 gained 0.06 eV at +2, 0.08 eV at +1 and 0.12 eV at 0.", "The following capture's numbers are only for information, and aren't settled, since a carrier has a wide orbital, which so small a cell confines. At a charge of +1 the defect can capture a hole from the valence-band top, which frees 1.19 eV. The atoms then move, by 2.9 amu^½ Å in mass-weighted distance, and give 0.22 eV to phonons, so the emission peaks at 0.97 eV. Of that relaxation, 0.08 eV is the correction for the cell's size, mostly for the ions' polarisation beyond it. The motion and its forces are only those within the cell. By the forces that set off that motion, the phonons' mean energy is 47 meV, and so the Huang–Rhys factor is 4.6. That makes the band 0.24 eV wide at half its height in the cold, and 0.28 eV at 300 K. The two states' parabolas cross 1.1 eV up, which is the classical barrier to capture without light. Any error in HSE06's gap passes into these energies. The two charges' structures weren't found in matching places and orientations, and copies that are alike in the crystal can differ in energy in this supercell at its one k-point. So the final state was relaxed again from its copy nearest the initial structure, and ended 0.08 eV higher. The forces lead towards that copy, so the relaxation and distance above are to it.", "Where Sc has a partly filled d or f shell, its levels are less sure, since its starting structures and spins come from semilocal functionals, and a hybrid too can misplace such a shell. No run was made at a negative charge, since the search stops where PBEsol shows no level of the defect's own for more electrons, so such a state isn't ruled out."], "on DD-RSH-CAM": ["Our DFT code then relaxed the perfect cell and three of the defect's structures in DD-RSH-CAM, on the same lattice. The perfect cell's atoms moved by up to 0.01 Å, which gained 0.01 eV, and the defect's structures were given the same moves beforehand. The valence-band top is the perfect cell's highest level, moved by DD-RSH-CAM's step from its k-point to the true top, and the gap of 2.3 eV is DD-RSH-CAM's by our DFT code. DD-RSH-CAM's share of exact exchange falls from 100% at short range to 12% at long range, which is the inverse of the crystal's electronic permittivity, and is half way between at 0.3 Å. In our tests DD-RSH-CAM gives Cu₂O its measured gap, but makes those of CuCl, CuBr and CuI 0.5 to 0.8 eV too wide.", "A carrier that is widely spread in r²SCAN isn't shown to be localised in the hybrid. Such an electron's level is less sure, and for interstitial 3d metals in Si has come out too shallow.", "At each structure's end our DFT code searched for a lower electronic state, with the net spin held, since that search didn't finish in the perfect cell. The atoms were held in that search, so it can miss a state that is lower only once they have moved. For the states that count it found none more than 0.03 eV lower.", "With r²SCAN, VASP also relaxed the states that are stable or nearly so in a larger supercell, of 120 atoms whose images lie 12.7 Å apart, and corrected them likewise. That changed their energies by +0.06 eV at +2, −0.03 eV at +1 and −0.04 eV at 0. DD-RSH-CAM wasn't run in that cell, and its energies at those charges are given the same changes. Any other charge takes the change of the nearest one that was repeated.", "As the Fermi level rises through the gap, the defect's charge seems to go from +2 to +1, then 0. (+2/+1) isn't settled, and came out 1.01 eV above the valence-band top and 1.33 eV below the conduction-band bottom. (+1/0) isn't settled, and came out 2.33 eV above the valence-band top and 0.01 eV below the conduction-band bottom. No negative state was found to be stable in the gap.", "Counting from the valence-band top, the study from r²SCAN's energies, in HSE06's gap of 2.0 eV, has (+2/+1) at 1.51 eV; (+1/0) at 1.82 eV. That puts (+2/+1) 0.52 eV and (+1/0) 0.21 eV below HSE06's conduction-band bottom.", "At a charge of +2, it has 4 O at 1.98 to 2.10 Å, where Cu had 2 O at 1.84 Å, and lies 1.3 Å off the site, and one Cu atom has moved 1.0 Å away from the defect's site. At a charge of +1, with one unpaired electron, it has 4 O at 1.98 to 2.08 Å, where Cu had 2 O at 1.84 Å, and lies 1.2 Å off the site, and one Cu atom has moved 0.9 Å away from the defect's site. At a charge of 0, it has 4 O at 1.99 to 2.06 Å, where Cu had 2 O at 1.84 Å, and lies 1.2 Å off the site, and one Cu atom has moved 1.0 Å away from the defect's site.", "The defect's own relaxation in DD-RSH-CAM gained 0.14 eV at +2, 0.24 eV at +1 and 0.20 eV at 0.", "The following capture's numbers are only for information, and aren't settled, since its level isn't. At a charge of +2 the defect can capture an electron from the conduction-band bottom, which frees 1.33 eV. Its luminescence isn't settled, since a carrier has a wide orbital, which in so small a cell gains too much by exchange with itself, so these numbers are only for information. The atoms then move, by 2.6 amu^½ Å in mass-weighted distance, and give 0.17 eV to phonons, so the emission peaks at 1.15 eV. By the forces that set off that motion, the phonons' mean energy is 46 meV, and so the Huang–Rhys factor is 3.8. That makes the band 0.21 eV wide at half its height in the cold, and 0.25 eV at 300 K. The two states' parabolas cross 1.9 eV up, which is the classical barrier to capture without light. Any error in DD-RSH-CAM's gap passes into these energies. The two charges' structures weren't found in matching places and orientations, and copies that are alike in the crystal can differ in energy in this supercell at its one k-point. So the final state was relaxed again from its copy nearest the initial structure, and ended 0.08 eV lower. The forces lead towards that copy, so the relaxation and distance above are to it.", "Where Sc has a partly filled d or f shell, its levels are less sure, since its starting structures and spins come from semilocal functionals, and a hybrid too can misplace such a shell. No run was made at a negative charge, since the search stops where PBEsol shows no level of the defect's own for more electrons, so such a state isn't ruled out."]}, "run_times": ["HSE06 single point, with a search for lower states, in our DFT code, 2 runs (54 atoms): 155 to 329 s each on 8 vCPUs (AMD EPYC, Intel Xeon).", "HSE06 relaxation, with a search for lower states, in our DFT code, 5 runs (54 atoms): 165 to 1,247 s each on 8 vCPUs (AMD EPYC, Intel Xeon).", "HSE06 band edges of the host in our DFT code (6 atoms): 7 s on 16 vCPUs (AMD EPYC).", "DD-RSH-CAM single point, with a search for lower states, in our DFT code, 2 runs (54 atoms): 2,139 to 3,760 s each on 8 vCPUs (AMD EPYC, Intel Xeon).", "DD-RSH-CAM relaxation, with a search for lower states, in our DFT code, 5 runs (54 atoms): 234 to 9,066 s each on 8 vCPUs (AMD EPYC, Intel Xeon).", "DD-RSH-CAM band edges of the host in our DFT code (6 atoms): 8 s on 16 vCPUs (AMD EPYC).", "HSE06 single point of a reference in our DFT code, 2 runs (1 to 2 atoms): 34 to 38 s each on 8 vCPUs (AMD EPYC).", "r²SCAN single point, with a search for lower states, in our DFT code, 4 runs (54 atoms): 105 to 214 s each on 8 vCPUs (Intel Xeon).", "r²SCAN single point of a reference in our DFT code, 2 runs (1 to 2 atoms): 4 to 11 s each on 8 vCPUs (AMD EPYC)."]}